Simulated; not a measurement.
{"material": "amorphous SiO₂/largely crystalline HfO₂ with an oxide layer of 75% Dy and 25% Na", "family": "dipole layers between amorphous silica and largely crystalline hafnia", "design": {"dopant": "Na", "codopant": "Dy", "share": 75}, "added_cations_1e14_per_cm2": {"Dy": 5.44, "Na": 1.81}, "method": "Learned potentials made this structure. NEP89 quenched the two films, and PET-MAD relaxed them, and then, with every mass set to 25 u, melted the middle of the stack at 5000 K, held it at 3200 K for 4.5 ps, cooled it to 1400 K in 9 ps and then to 100 K, and relaxed it. r²SCAN in our DFT code at 500 eV (PAW, Γ point, dipole correction) then relaxed it for up to 12 steps, towards 0.12 eV/Å. Atoms tagged 0 stayed where the potentials put them, and those tagged 2 moved as one body. The undoped stacks' and crystalline oxides' values were calculated beforehand in our DFT code, with the same PAW files. A threshold shift is the vacuum step of a blank, which is the same stack with a layer of HfO₂, less this stack's. The learned potential is poor for open 4f shells, so it melted Y in place of Dy, and only the DFT relaxation tells the two apart. There Dy is trivalent, with its 4f electrons held in the core, so their levels are left out of the gap.", "check_against_measurements": "This method missed its check: for six elements, differences between mean shifts were 0.32 V off, where 0.25 was allowed and predicting no change gives 0.44. That supports a large change's direction, and not its size. The other quantities are unchecked. Measured with Dy alone, in other stacks: about −0.25 V from a 1 nm cap, of which an unknown share reached the interface (Van Elshocht et al., Journal of Vacuum Science and Technology B 27, 209, 2009). No measured shift was compared for Na.", "limits": "There is no silicon channel, gate metal or fixed charge, and the layer was put at the interface by hand. The potentials have no explicit long-range electrostatics. PET-MAD's energies favour large dipoles more than r²SCAN's do, so it probably exaggerates differences between layers. The slab's free faces can set its gap. The melt's height is fixed by an assumed volume for each oxide, which the added thickness mostly repeats.", "note": "This is one small glass. Its step scatters from glass to glass by 0.6 to 1.2 V, depending on the layer, so only the mean of many is a prediction. A state's shares are as our DFT code divides it among the atoms, and another division would give other shares.", "caution": "Some of these results are doubtful; see the notes after them.", "zero_of_the_shifts": "The blank only adds HfO₂ to HfO₂, which should shift nothing, yet its vacuum step lies 0.26 ± 0.05 V from that of the stack with no layer, for an unknown cause. So the zero of these shifts is unsure by about that much, and those from the blank were mostly more negative than the measured ones.", "threshold_shift_of_all_cells_V": {"mean": -0.84, "standard_error": 0.089, "cells": 127, "mean_from_the_stack_with_no_layer": -0.579}, "r2SCAN": {"vacuum_step_hafnia_less_silica_eV": -0.524, "slab_gap_eV": 3.754, "highest_filled_state_shares": {"Si": 0.0, "O": 0.94, "Hf": 0.06, "Dy": 0.0, "Na": 0.0}, "lowest_empty_state_shares": {"Si": 0.0, "O": 0.44, "Hf": 0.56, "Dy": 0.0, "Na": 0.0}, "threshold_shift_V": -0.636, "largest_force_left_eV_per_angstrom": 0.086, "dopants": {"Dy": {"effective_coordination_number": 5.1, "oxygen_bond_angstrom": 2.264, "share_of_its_oxygens_on_Si": 0.38, "share_of_its_oxygens_on_Hf": 0.62}, "Na": {"effective_coordination_number": 4.36, "oxygen_bond_angstrom": 2.4, "share_of_its_oxygens_on_Si": 0.75, "share_of_its_oxygens_on_Hf": 0.62}}, "Si_O_Si_bridges": 43, "oxygens_on_one_Si": 10, "O_O_bonds": 0}, "structure_from_the_learned_potentials": {"cell_angstrom": [10.5, 10.5, 30.0], "elements": "Si Si O O Si O Si O Si Si O O O O O O Si O O Si O O Si O O O O O Si O O O O Si O O Si Si O O Si O Si Si O O Si Si O O O O O O Si O O O O O O O Si O O Si O Si Si O O Si O O O O O O Hf O Hf O O O Hf O O O O O O O Hf O O Hf O O O Hf O Hf Hf Hf Hf O Hf O Hf Hf O Hf O O O O O Hf O O Hf Hf O O Hf Hf O O O O O O O O O Hf Hf O O O Hf O Hf Hf O O Dy O O O O Na O Dy Dy O Na O O Dy Dy Dy", "tags": "010100001110000111011110010011111110011000011100010101100011100111101110222111122111211111221222111121221221211221212112212121111211122211211112111111111111111111", "positions_angstrom": [[4.026, 0.804, 6.438], [7.733, 1.956, 15.118], [7.85, 9.579, 5.592], [7.978, 6.323, 10.259], [6.425, 9.243, 6.35], [7.815, 1.216, 8.806], [9.622, 6.257, 6.267], [5.628, 2.714, 9.086], [4.464, 7.893, 12.06], [2.878, 2.578, 10.861], [1.521, 5.656, 11.906], [0.784, 2.546, 5.747], [5.471, 4.987, 5.798], [0.204, 5.222, 5.567], [9.85, 6.064, 7.886], [5.982, 7.58, 11.614], [7.214, 2.537, 9.512], [1.649, 9.983, 9.832], [6.724, 6.075, 7.859], [7.183, 5.385, 9.219], [0.047, 4.418, 10.112], [3.608, 3.944, 10.474], [0.628, 4.315, 11.632], [9.876, 7.841, 5.92], [8.093, 5.905, 5.758], [4.271, 9.514, 12.084], [2.8, 4.302, 5.686], [1.184, 4.244, 7.76], [7.425, 6.841, 11.719], [7.413, 2.491, 11.081], [1.463, 6.43, 9.385], [2.212, 2.001, 9.525], [8.694, 9.249, 14.732], [4.763, 4.054, 9.353], [5.77, 5.127, 9.997], [3.598, 0.368, 7.972], [8.024, 10.09, 8.716], [1.934, 6.867, 10.869], [1.152, 2.954, 15.484], [4.524, 2.376, 6.282], [1.084, 0.961, 6.05], [5.212, 10.276, 5.966], [9.383, 9.387, 6.162], [8.477, 9.515, 11.753], [10.071, 3.974, 12.752], [3.866, 1.522, 11.532], [1.238, 4.073, 6.148], [2.177, 0.593, 8.76], [4.113, 4.438, 7.939], [6.133, 8.565, 14.625], [6.049, 7.687, 5.951], [3.486, 7.262, 10.892], [2.629, 0.649, 5.57], [8.045, 9.524, 10.204], [7.206, 9.724, 14.338], [6.734, 9.429, 7.952], [9.28, 9.691, 7.767], [1.032, 0.646, 7.638], [7.891, 3.942, 8.93], [1.645, 2.998, 11.86], [1.09, 8.115, 11.511], [10.432, 10.447, 5.469], [4.257, 4.004, 6.382], [7.402, 10.206, 12.752], [7.422, 5.695, 12.821], [0.997, 9.709, 11.293], [9.991, 10.189, 11.722], [0.467, 5.274, 8.78], [3.508, 0.33, 12.588], [8.543, 7.95, 12.179], [1.855, 0.102, 12.353], [6.55, 6.152, 6.265], [5.536, 9.812, 23.719], [8.001, 8.392, 22.376], [2.986, 9.935, 23.832], [8.987, 9.576, 19.663], [5.688, 6.156, 16.422], [0.343, 1.18, 21.914], [2.453, 4.265, 16.456], [0.009, 9.963, 23.875], [9.837, 1.388, 23.522], [5.819, 4.55, 18.86], [0.256, 8.2, 21.774], [6.925, 0.535, 15.296], [9.604, 4.726, 23.39], [8.14, 7.85, 17.397], [5.388, 8.385, 21.556], [4.003, 0.219, 19.194], [8.198, 2.677, 16.481], [0.274, 4.884, 21.707], [3.097, 6.593, 23.76], [8.025, 4.54, 22.206], [10.253, 9.32, 15.967], [0.601, 3.052, 23.669], [8.47, 6.418, 23.85], [6.757, 9.997, 22.149], [5.874, 8.708, 18.064], [8.954, 1.864, 14.055], [5.307, 5.167, 21.668], [0.802, 4.854, 19.441], [5.565, 1.336, 21.914], [0.048, 8.563, 19.628], [4.24, 8.275, 23.271], [1.93, 3.048, 22.143], [4.778, 8.907, 19.65], [2.753, 8.302, 21.856], [1.642, 9.998, 22.226], [3.931, 2.823, 20.039], [4.292, 1.088, 23.523], [2.358, 1.311, 19.578], [10.183, 7.183, 15.482], [9.662, 8.067, 23.427], [0.41, 6.478, 23.731], [7.323, 6.364, 20.269], [2.831, 4.84, 21.916], [9.555, 3.609, 19.236], [5.818, 1.779, 24.531], [4.027, 5.061, 19.906], [6.38, 10.249, 20.12], [8.688, 2.998, 24.231], [6.966, 6.367, 22.333], [7.838, 4.427, 19.795], [8.076, 0.908, 22.801], [6.313, 1.659, 18.003], [4.36, 4.976, 23.425], [4.435, 7.473, 15.409], [9.459, 0.294, 17.065], [1.061, 0.037, 15.134], [8.01, 5.27, 17.748], [3.516, 3.052, 23.594], [1.706, 1.461, 17.777], [4.645, 6.888, 19.269], [1.404, 3.001, 20.196], [5.589, 6.804, 23.707], [2.77, 1.184, 22.002], [1.724, 6.502, 22.162], [5.613, 1.767, 19.826], [1.505, 10.005, 20.13], [6.048, 4.331, 24.211], [3.974, 2.981, 16.382], [9.692, 6.517, 17.288], [2.074, 6.319, 20.147], [6.535, 6.711, 18.152], [6.878, 2.845, 23.292], [0.458, 4.799, 17.356], [10.048, 6.523, 19.35], [6.036, 3.637, 16.771], [0.386, 8.341, 17.674], [3.562, 9.006, 16.18], [3.599, 0.885, 14.054], [3.934, 7.306, 13.454], [1.421, 6.67, 14.08], [2.724, 4.588, 18.431], [7.891, 3.597, 12.775], [0.616, 1.789, 13.785], [7.061, 2.834, 20.663], [7.963, 7.022, 14.668], [2.99, 5.929, 15.601], [6.681, 3.074, 14.554], [7.604, 10.128, 18.077], [10.172, 2.449, 17.329], [3.077, 0.623, 16.11]]}, "structure_after_r2SCAN": {"cell_angstrom": [10.5, 10.5, 30.0], "elements": "Si Si O O Si O Si O Si Si O O O O O O Si O O Si O O Si O O O O O Si O O O O Si O O Si Si O O Si O Si Si O O Si Si O O O O O O Si O O O O O O O Si O O Si O Si Si O O Si O O O O O O Hf O Hf O O O Hf O O O O O O O Hf O O Hf O O O Hf O Hf Hf Hf Hf O Hf O Hf Hf O Hf O O O O O Hf O O Hf Hf O O Hf Hf O O O O O O O O O Hf Hf O O O Hf O Hf Hf O O Dy O O O O Na O Dy Dy O Na O O Dy Dy Dy", "tags": "010100001110000111011110010011111110011000011100010101100011100111101110222111122111211111221222111121221221211221212112212121111211122211211112111111111111111111", "positions_angstrom": [[4.026, 0.804, 6.438], [8.157, 1.815, 15.183], [7.85, 9.579, 5.592], [8.039, 6.261, 10.233], [6.425, 9.243, 6.35], [7.815, 1.216, 8.806], [9.622, 6.257, 6.267], [5.628, 2.714, 9.086], [4.604, 7.828, 12.069], [2.907, 2.545, 10.857], [1.638, 5.594, 11.905], [0.784, 2.546, 5.747], [5.471, 4.987, 5.798], [0.204, 5.222, 5.567], [9.85, 6.064, 7.886], [6.116, 7.545, 11.595], [7.214, 2.533, 9.515], [1.735, 9.948, 9.818], [6.724, 6.075, 7.859], [7.194, 5.361, 9.206], [0.091, 4.408, 10.127], [3.62, 3.922, 10.477], [0.686, 4.29, 11.65], [9.876, 7.841, 5.92], [8.093, 5.905, 5.758], [4.382, 9.45, 12.047], [2.8, 4.302, 5.686], [1.184, 4.244, 7.76], [7.534, 6.764, 11.711], [7.427, 2.508, 11.086], [1.507, 6.404, 9.387], [2.2, 1.996, 9.53], [9.146, 9.113, 14.732], [4.768, 4.052, 9.352], [5.782, 5.124, 9.985], [3.598, 0.368, 7.972], [8.024, 10.09, 8.716], [2.042, 6.801, 10.868], [1.595, 2.803, 15.584], [4.524, 2.376, 6.282], [1.084, 0.961, 6.05], [5.212, 10.276, 5.966], [9.383, 9.387, 6.162], [8.61, 9.433, 11.725], [10.129, 4.038, 12.783], [3.922, 1.475, 11.471], [1.238, 4.073, 6.148], [2.177, 0.593, 8.76], [4.113, 4.438, 7.939], [6.59, 8.386, 14.695], [6.049, 7.687, 5.951], [3.605, 7.154, 10.941], [2.629, 0.649, 5.57], [8.074, 9.526, 10.211], [7.633, 9.578, 14.422], [6.734, 9.429, 7.952], [9.28, 9.691, 7.767], [1.032, 0.646, 7.638], [7.889, 3.919, 8.894], [1.687, 2.946, 11.882], [1.246, 8.068, 11.516], [10.432, 10.447, 5.469], [4.257, 4.004, 6.382], [7.658, 10.108, 12.845], [7.52, 5.608, 12.807], [1.12, 9.65, 11.287], [10.11, 10.104, 11.654], [0.467, 5.274, 8.78], [3.641, 0.278, 12.547], [8.689, 7.857, 12.118], [1.981, 0.032, 12.359], [6.55, 6.152, 6.265], [6.099, 9.671, 23.85], [8.565, 8.252, 22.507], [3.549, 9.794, 23.963], [9.548, 9.429, 19.775], [6.143, 6.062, 16.527], [0.908, 1.047, 22.044], [2.93, 4.116, 16.565], [0.572, 9.822, 24.006], [10.401, 1.248, 23.653], [6.342, 4.456, 18.964], [0.811, 8.051, 21.892], [7.384, 0.375, 15.409], [10.168, 4.585, 23.52], [8.648, 7.74, 17.493], [5.956, 8.243, 21.699], [4.546, 0.09, 19.367], [8.682, 2.571, 16.506], [0.829, 4.751, 21.829], [3.66, 6.452, 23.891], [8.589, 4.4, 22.336], [10.667, 9.176, 16.052], [1.164, 2.911, 23.8], [9.034, 6.277, 23.981], [7.32, 9.856, 22.28], [6.378, 8.579, 18.207], [9.307, 1.741, 14.05], [5.866, 5.014, 21.791], [1.336, 4.701, 19.55], [6.128, 1.196, 22.044], [0.61, 8.425, 19.734], [4.804, 8.134, 23.401], [2.494, 2.907, 22.274], [5.316, 8.771, 19.813], [3.316, 8.161, 21.987], [2.205, 9.858, 22.357], [4.48, 2.69, 20.158], [4.856, 0.948, 23.654], [2.889, 1.177, 19.681], [10.651, 7.037, 15.574], [10.226, 7.927, 23.558], [0.974, 6.337, 23.862], [7.876, 6.24, 20.4], [3.394, 4.699, 22.046], [10.078, 3.474, 19.345], [6.381, 1.638, 24.662], [4.551, 4.921, 20.04], [6.938, 10.106, 20.25], [9.251, 2.857, 24.362], [7.53, 6.226, 22.463], [8.358, 4.312, 19.916], [8.639, 0.767, 22.932], [6.862, 1.554, 18.14], [4.923, 4.835, 23.555], [4.884, 7.355, 15.45], [9.899, 0.175, 17.123], [1.446, -0.089, 15.206], [8.522, 5.152, 17.866], [4.08, 2.912, 23.724], [2.182, 1.306, 17.889], [5.179, 6.758, 19.428], [1.96, 2.867, 20.323], [6.152, 6.664, 23.838], [3.334, 1.043, 22.132], [2.287, 6.362, 22.293], [6.151, 1.61, 19.971], [2.056, 9.863, 20.251], [6.612, 4.19, 24.342], [4.43, 2.793, 16.483], [10.19, 6.385, 17.396], [2.634, 6.148, 20.272], [7.016, 6.578, 18.237], [7.441, 2.705, 23.422], [0.969, 4.648, 17.458], [10.617, 6.39, 19.442], [6.5, 3.46, 16.913], [0.878, 8.239, 17.754], [4.05, 8.921, 16.186], [3.753, 0.872, 14.0], [4.204, 7.27, 13.517], [1.902, 6.503, 14.166], [3.255, 4.442, 18.531], [8.019, 3.505, 12.822], [0.971, 1.662, 13.896], [7.595, 2.712, 20.768], [8.514, 6.856, 14.588], [3.474, 5.765, 15.688], [7.027, 2.889, 14.678], [8.119, 9.964, 18.226], [10.636, 2.326, 17.432], [3.458, 0.529, 16.116]]}, "notes_on_the_results": {"known_limit": "Where our DFT code holds a lanthanide's 4f shell in the core, it uses pslibrary's PAW files with an added f projector. That projector was set by agreement with VASP, so a repeat in VASP isn't wholly independent. "}, "run_times": ["melt and quench of 2 cells with the learned potential PET-MAD, 64 runs (162 atoms): 2,286 to 7,151 s each on 4 vCPUs (AMD EPYC, Intel Xeon).", "r²SCAN relaxation in our DFT code, 127 runs (162 atoms): 120 to 1,140 s each on 16 vCPUs (AMD EPYC, Intel Xeon).", "HSE06 single point in our DFT code, 4 runs (162 atoms): 818 to 1,476 s each on 16 vCPUs (Intel Xeon)."]}